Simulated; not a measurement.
{"formula": "C12H11Cl2HgNOS", "space_group": "P-1", "property": "Bader charges", "method": {"name": "r²SCAN+rVV10, with Bader's analysis of the density", "program": "our DFT code", "known_error": "In our tests on over 100 crystals, our DFT code's and VASP's mean charges of an element differed by 0.01 e in the median, and by about 0.3 e at most, in perchlorates, where our DFT code's match a calculation with all the electrons."}, "notes": ["Sites are numbered by element in the order of the structure's list, and are given only where an element's atoms differ by 0.05 e or more.", "A Bader charge is not an oxidation state: in a salt it's usually smaller, and in an alloy it also counts how the atoms share the space.", "Our own script averages the atoms' charges, and gives any maximum of the density on a bond between two like atoms of a non-metal or metalloid to those atoms.", "The values leave out spin–orbit coupling.", "The remaining notes are on the crystal's structure and ground state.", "In a crystal of molecules, the gap in r²SCAN+rVV10 was typically 35 to 45% narrower than by G₀W₀ in our tests."], "values": {"mean_charges_e": {"N": -0.71, "H": 0.08, "Hg": 0.89, "C": 0.03, "O": -0.64, "S": 0.2, "Cl": -0.49}, "charges_of_unlike_sites_e": {"H1": 0.08, "H2": 0.05, "H3": 0.03, "H4": 0.09, "H5": 0.11, "H6": 0.09, "H7": 0.07, "H8": 0.09, "H9": 0.09, "H10": 0.05, "H11": 0.14, "C1": 0.26, "C2": 0.02, "C3": 0.0, "C4": 0.01, "C5": -0.11, "C6": 0.42, "C7": -0.06, "C8": -0.05, "C9": -0.02, "C10": -0.05, "C11": -0.03, "C12": -0.06}, "mean_basin_volumes_Å3": {"N": 9.0, "H": 6.4, "Hg": 22.0, "C": 10.7, "O": 14.4, "S": 23.9, "Cl": 31.5}}, "structure": {"cell": {"a": 6.347, "b": 10.895, "c": 11.488, "alpha": 110.73, "beta": 99.26, "gamma": 107.82}, "sites": [["N", "2i", 0.222, 0.2001, 0.0181], ["H", "2i", 0.0321, 0.1663, 0.2637], ["H", "2i", 0.1295, 0.7268, 0.5951], ["H", "2i", 0.1048, 0.0657, 0.4601], ["H", "2i", 0.1963, 0.8217, 0.3807], ["H", "2i", 0.3417, 0.8688, 0.1008], ["H", "2i", 0.343, 0.8772, 0.8903], ["H", "2i", 0.2888, 0.5695, 0.4592], ["H", "2i", 0.3145, 0.8029, 0.251], ["H", "2i", 0.3293, 0.3265, 0.5706], ["H", "2i", 0.3514, -0.0099, 0.7035], ["H", "2i", 0.3933, 0.2214, 0.1965], ["Hg", "2i", 0.2525, 0.5286, 0.9088], ["C", "2i", 0.0222, 0.1768, 0.9324], ["C", "2i", 0.0233, 0.1689, 0.1699], ["C", "2i", 0.1829, 0.8562, 0.9157], ["C", "2i", 0.1828, 0.8516, 0.0348], ["C", "2i", 0.2258, 0.8616, 0.3072], ["C", "2i", 0.2245, 0.1978, 0.1353], ["C", "2i", 0.2735, 0.1108, 0.4482], ["C", "2i", 0.2978, 0.7731, 0.5838], ["C", "2i", 0.3604, 0.0202, 0.37], ["C", "2i", 0.3982, 0.2576, 0.5094], ["C", "2i", 0.3873, 0.6839, 0.5072], ["C", "2i", 0.423, 0.9203, 0.6451], ["O", "2i", 0.4107, 0.2251, 0.9831], ["S", "2i", 0.0697, 0.1926, 0.7923], ["Cl", "2i", 0.1856, 0.5189, 0.7004], ["Cl", "2i", 0.2885, 0.5366, 0.1186]], "relaxed_in": "r²SCAN+rVV10", "starting_structure": "a measured one from the Crystallography Open Database"}, "ground_state": {"method": "r²SCAN+rVV10", "program": "our DFT code", "energy_above_hull_meV_per_atom": 269, "magnetic_order": "none"}, "notes_on_the_results": {"notes": ["The remaining notes are on the crystal's structure and ground state.", "Its volume ends 6% smaller than in the measured structure from which it began. The calculation leaves out thermal and zero-point expansion."]}, "run_times": {"this_property": ["Our DFT code, r²SCAN+rVV10 single point with Bader charges (58 atoms, 72 k-points): 50 s on 16 vCPUs (Intel Xeon)."]}}